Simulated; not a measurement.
{"formula": "CoPd12Cu3", "space_group": "P4/mmm", "property": "relaxed structure and formation energy", "method": {"name": "r²SCAN", "program": "dft", "known_error": "On magnetic metals in our tests, it missed measured formation enthalpies by 0.08 eV per atom and volumes by 2% on average. Its competing phases and elements may have used any of our builds. Put on one zero, their energies agreed within 0.13 meV per atom in nine of ten, but about one magnetic run in fifty ended in another state."}, "notes": ["A learned potential took the relaxation's first steps, and DFT finished it. No distortion of lower symmetry was looked for, except any that an order of spins or orbitals brings, so the crystal may be unstable against one.", "The hull is built from a list of measured and predicted phases of these elements, in the same method. Most of those were relaxed by a learned potential and then loosely by DFT, which in a few left the potential's cell as it was.", "In our tests the cohesive energies of 22 transition metals missed by 0.4 eV per atom on average, and a compound carries its elements' errors in proportion.", "The states at the Fermi level are averaged over about 0.1 eV.", "A label such as Pd1 counts that element's sites, in the structure's order.", "The formation energy is relative to ferromagnetic fcc Co (lower in r²SCAN than its usual form), fcc Pd (ferromagnetic in r²SCAN, unlike the real metal; the moments lower that metal by about 10 meV per Pd atom) and fcc Cu.", "Our list of phases has no other structure of this formula, so none was compared.", "r²SCAN puts the magnetic metals Cr, Fe and Co too low in energy beside many of their compounds, so one that has been made can seem unstable, most of all where that element is among its competing phases. In our tests, the formation energies of CoSb, Co₂P, Zr₂Co, HfCo₂, FeGe, FeSi and Cr₃Si lay about 0.1 to 0.2 eV per atom above measured ones, but those of Pt's alloys with Cr or Fe (CrPt₃, FePt, FePt₃ and Fe₃Pt) lay about as far below.", "r²SCAN can give a metal moments that are too large, or that the real one lacks, and can choose the wrong order."], "caution": "Some of these results are doubtful; see the notes after them.", "structure": {"cell": {"a": 3.838, "c": 15.389}, "sites": [["Co", "1a", 0, 0, 0], ["Pd", "1c", 0.5, 0.5, 0], ["Pd", "1d", 0.5, 0.5, 0.5], ["Pd", "2h", 0.5, 0.5, 0.2504], ["Pd", "4i", 0, 0.5, 0.1249], ["Pd", "4i", 0, 0.5, 0.3754], ["Cu", "1b", 0, 0, 0.5], ["Cu", "2g", 0, 0, 0.2509]], "relaxed_in": "r²SCAN", "before_relaxation": {"source": "a calculated one from the Alexandria database", "space_group": "P4/mmm", "cell": {"a": 3.885, "c": 15.516}, "sites": [["Co", "1a", 0, 0, 0], ["Pd", "1c", 0.5, 0.5, 0], ["Pd", "1d", 0.5, 0.5, 0.5], ["Pd", "2h", 0.5, 0.5, 0.2494], ["Pd", "4i", 0, 0.5, 0.1235], ["Pd", "4i", 0, 0.5, 0.3749], ["Cu", "1b", 0, 0, 0.5], ["Cu", "2g", 0, 0, 0.2499]]}}, "values": {"formation_energy_eV_per_atom": -0.044, "energy_above_hull_meV_per_atom": 14, "cohesive_energy_eV_per_atom": 4.14, "band_gap_eV": 0.0, "states_at_fermi_level_per_eV_per_atom": 0.99, "unenhanced_sommerfeld_coefficient_mJ_per_K2_per_mol_of_atoms": 2.34, "density_g_per_cm3": 11.18, "volume_Å3_per_atom": 14.17, "magnetic_order": "ferromagnetic", "kind_of_order_is_decided_in_this_method": false, "net_moment_μB_per_formula_unit": 4.25, "dimensions_of_bonding": 3, "is_polar": false, "nearest_neighbours_Å": {"Co–Pd": 2.71, "Pd–Cu": 2.71, "Pd–Pd": 2.71}, "neighbours": {"Co": "12 Pd (4 at 2.71 and 8 at 2.72 Å) [cuboctahedron]", "Pd1": "4 Co at 2.71 Å and 8 Pd at 2.72 Å [cuboctahedron]", "Pd2, Pd3 and Pd5": "8 Pd at 2.71 to 2.72 Å and 4 Cu at 2.71 Å [cuboctahedron]", "Pd4": "8 Pd (4 at 2.71 and 4 at 2.72 Å), 2 Co at 2.72 Å and 2 Cu at 2.73 Å [cuboctahedron]", "Cu1 and Cu2": "12 Pd at 2.71 to 2.73 Å [cuboctahedron]"}, "shortest_distances_of_other_pairs_Å": {"Cu–Cu": 3.83, "Co–Co": 3.84, "Co–Cu": 3.86}, "lowest_mixture_of_other_formulas": [{"formula": "CoPd8", "space_group": "I4/mmm", "share_of_atoms": 0.562, "formation_energy_eV_per_atom": -0.021, "structure_is_from": "OQMD"}, {"formula": "PdCu", "space_group": "Pm-3m", "share_of_atoms": 0.375, "formation_energy_eV_per_atom": -0.124, "structure_is_from": "the Materials Project"}, {"formula": "Pd", "share_of_atoms": 0.062}], "energy_above_that_mixture_meV_per_atom": 14}, "notes_on_the_results": {"notes": ["The magnetic order is undecided, since the lowest states are too close to rank with confidence."]}, "run_times": {"relaxation_and_ground_state": ["The learned potential PET-OMat, first guess at the structure, which DFT may not use (16 atoms): 8 s on 4 vCPUs (AMD EPYC).", "r²SCAN single point (16 atoms, 36 k-points, spin-polarised): 90 s on 4 vCPUs (Intel Xeon).", "r²SCAN single point (32 atoms, 324 k-points, spin-polarised): 31 min on 32 vCPUs (Intel Xeon).", "r²SCAN relaxation, 3 runs (16 atoms, spin-polarised): from 35 s (196 k-points, 5 steps) to 2.0 min (864 k-points, 4 steps) on 16 vCPUs (Intel Xeon), summing to 4.3 min.", "r²SCAN single point, 3 runs (16 atoms, light settings): from 47 s (243 k-points) to 87 s (200 k-points, spin-polarised) on 4 vCPUs (Intel Xeon), summing to 3.5 min.", "r²SCAN single point, 10 runs (spin-polarised): from 20 s (16 atoms, 256 k-points, light settings) to 3.9 min (32 atoms, 576 k-points) on 16 vCPUs (Intel Xeon), summing to 11 min.", "r²SCAN relaxation (32 atoms, 324 k-points, spin-polarised, 6 steps): 2.2 h on 32 vCPUs (Intel Xeon).", "r²SCAN single point with band energies (16 atoms, 1,152 k-points, bands at 111 k-points, spin-polarised): 1.9 min on 16 vCPUs (Intel Xeon).", "Together these used 91 vCPU-hours."]}}